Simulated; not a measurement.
{"formula": "Sc8Ru2Pt", "space_group": "Imm2", "property": "relaxed structure and formation energy", "method": {"name": "r²SCAN", "program": "dft", "known_error": "On alloys and other crystals with few anions or none in our tests, it missed measured formation enthalpies by 0.05 eV per atom and volumes by 1.5% on average. Its competing phases and elements may have used any of our builds. Put on one zero, their energies agreed within 0.13 meV per atom in nine of ten, but about one magnetic run in fifty ended in another state."}, "notes": ["A learned potential took the relaxation's first steps, and DFT finished it. No distortion of lower symmetry was looked for, except any that an order of spins or orbitals brings, so the crystal may be unstable against one.", "The values with spin–orbit coupling rest on a further run, with no atom moved. All the others leave it out.", "The hull is built from a list of measured and predicted phases of these elements, in the same method. Most of those were relaxed by a learned potential and then loosely by DFT, which in a few left the potential's cell as it was.", "In our tests the cohesive energies of 22 transition metals missed by 0.4 eV per atom on average, and a compound carries its elements' errors in proportion.", "The states at the Fermi level are averaged over about 0.1 eV.", "A label such as Sc1 counts that element's sites, in the structure's order.", "The formation energy is relative to hcp Sc (ferromagnetic in r²SCAN, unlike the real metal; the moments lower that metal by about 40 meV per Sc atom), hcp Ru and fcc Pt.", "Our list of phases has no other structure of this formula, so none was compared."], "structure": {"cell": {"a": 4.728, "b": 14.651, "c": 6.421}, "sites": [["Sc", "2a", 0, 0, 0], ["Sc", "2b", 0, 0.5, 0.1977], ["Sc", "4d", 0, 0.1587, 0.6263], ["Sc", "4d", 0, 0.2085, 0.091], ["Sc", "4d", 0, 0.3908, 0.777], ["Ru", "4d", 0, 0.3301, 0.3938], ["Pt", "2a", 0, 0, 0.4084]], "relaxed_in": "r²SCAN", "before_relaxation": {"source": "a calculated one from the Alexandria database", "space_group": "Imm2", "cell": {"a": 4.722, "b": 14.648, "c": 6.466}, "sites": [["Sc", "2a", 0, 0, 0], ["Sc", "2b", 0, 0.5, 0.1977], ["Sc", "4d", 0, 0.1592, 0.6259], ["Sc", "4d", 0, 0.2083, 0.0901], ["Sc", "4d", 0, 0.3908, 0.7796], ["Ru", "4d", 0, 0.3311, 0.3931], ["Pt", "2a", 0, 0, 0.4081]]}}, "values": {"formation_energy_eV_per_atom": -0.54, "energy_above_hull_meV_per_atom": 26, "cohesive_energy_eV_per_atom": 5.13, "band_gap_eV": 0.0, "states_at_fermi_level_per_eV_per_atom": 1.02, "unenhanced_sommerfeld_coefficient_mJ_per_K2_per_mol_of_atoms": 2.39, "density_g_per_cm3": 5.65, "volume_Å3_per_atom": 20.22, "magnetic_order": "none", "formation_energy_with_spin_orbit_eV_per_atom": -0.54, "band_gap_with_spin_orbit_eV": 0.0, "states_at_fermi_level_with_spin_orbit_per_eV_per_atom": 0.97, "dimensions_of_bonding": 3, "is_polar": true, "nearest_neighbours_Å": {"Sc–Pt": 2.62, "Sc–Ru": 2.62}, "neighbours": {"Sc1": "1 Pt at 2.62 Å and 10 Sc at 3.06 to 3.36 Å", "Sc2": "2 Ru at 2.79 Å, 2 Pt at 3.01 Å and 8 Sc (2 at 3.06, 2 at 3.14 and 4 at 3.35 Å) [distorted cuboctahedron]", "Sc3": "1 Pt at 2.71 Å, 3 Ru (1 at 2.92 and 2 at 2.93 Å) and 10 Sc at 3.07 to 3.54 Å", "Sc4": "3 Ru (1 at 2.64 and 2 at 2.74 Å) and 8 Sc at 3.02 to 3.51 Å", "Sc5": "1 Ru at 2.62 Å, 2 Pt at 2.98 Å and 10 Sc at 3.02 to 3.54 Å", "Ru": "8 Sc at 2.62 to 2.93 Å [distorted cube]", "Pt": "9 Sc at 2.62 to 3.01 Å"}, "lowest_mixture_of_other_formulas": [{"formula": "Sc11Ru4", "space_group": "Fm-3m", "share_of_atoms": 0.682, "formation_energy_eV_per_atom": -0.411, "structure_is_from": "the Materials Project"}, {"formula": "Sc2Pt", "space_group": "Pnma", "share_of_atoms": 0.273, "formation_energy_eV_per_atom": -1.047, "structure_is_from": "the Materials Project"}, {"formula": "Sc", "share_of_atoms": 0.045}], "energy_above_that_mixture_meV_per_atom": 26}, "notes_on_the_results": {"notes": ["No lower state came from starting with parallel or opposed spins. The first, coarse run had moments, which died in the relaxation."]}, "run_times": {"relaxation_and_ground_state": ["The learned potential PET-MAD, first guess at the structure, which DFT may not use (11 atoms): 12 s on 4 vCPUs (AMD EPYC).", "r²SCAN single point, 13 runs (11 atoms): from 14 s (144 k-points, light settings) to 49 s (144 k-points, spin-polarised, light settings) on 4 vCPUs (AMD EPYC), summing to 7.8 min.", "r²SCAN single point (11 atoms, 144 k-points, spin-polarised, light settings): 18 s on 16 vCPUs (AMD EPYC).", "r²SCAN relaxation, 2 runs (11 atoms, 200 k-points, spin-polarised, 7 steps): 55 to 56 s each on 16 vCPUs (AMD EPYC).", "r²SCAN single point with band energies (11 atoms, 192 k-points, bands at 175 k-points): 20 s on 16 vCPUs (AMD EPYC).", "r²SCAN single point with density of states (11 atoms, 72 k-points, 576-point k-mesh for the density of states): 12 s on 16 vCPUs (AMD EPYC).", "r²SCAN+SOC single point with density of states (11 atoms, 72 k-points, 576-point k-mesh for the density of states): 38 s on 16 vCPUs (AMD EPYC).", "Together these used 85 vCPU-minutes."]}}